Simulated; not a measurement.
{"formula": "LiBaB3S6", "space_group": "Cc", "property": "Bader charges", "method": {"name": "r²SCAN, with Bader's analysis of the density", "program": "our DFT code", "known_error": "In our tests on over 100 crystals, our DFT code's and VASP's mean charges of an element differed by 0.01 e in the median, and by about 0.3 e at most, in perchlorates, where our DFT code's match a calculation with all the electrons."}, "notes": ["Sites are numbered by element in the order of the structure's list, and are given only where an element's atoms differ by 0.05 e or more.", "A Bader charge is not an oxidation state: in a salt it's usually smaller, and in an alloy it also counts how the atoms share the space.", "Our own script averages the atoms' charges, and gives any maximum of the density on a bond between two like atoms of a non-metal or metalloid to those atoms.", "The remaining notes are on the crystal's structure and ground state.", "The gap in r²SCAN is typically 20 to 30% too narrow, by our tests."], "values": {"mean_charges_e": {"Li": 0.9, "Ba": 1.55, "B": 1.78, "S": -1.3}, "charges_of_unlike_sites_e": {"S1": -1.33, "S2": -1.34, "S3": -1.28, "S4": -1.27, "S5": -1.31, "S6": -1.25}, "mean_basin_volumes_Å3": {"Li": 4.0, "Ba": 27.1, "B": 4.5, "S": 33.8}}, "structure": {"cell": {"a": 15.182, "b": 8.879, "c": 8.284, "beta": 117.45}, "sites": [["Li", "4a", 0, 0.1007, 0], ["Ba", "4a", 0.1577, 0.379, 0.4544], ["B", "4a", 0.1973, 0.042, 0.8814], ["B", "4a", 0.3281, 0.315, 0.9048], ["B", "4a", 0.417, 0.0003, 0.98], ["S", "4a", 0.0209, 0.3819, 0.0247], ["S", "4a", 0.0822, 0.0375, 0.3443], ["S", "4a", 0.2061, 0.2466, 0.8654], ["S", "4a", 0.2982, 0.0888, 0.4245], ["S", "4a", 0.3279, 0.4921, 0.3475], ["S", "4a", 0.4404, 0.202, 0.9879]], "relaxed_in": "r²SCAN", "starting_structure": "a measured one from the Crystallography Open Database"}, "ground_state": {"method": "r²SCAN", "program": "our DFT code", "energy_above_hull_meV_per_atom": 0, "magnetic_order": "none"}, "run_times": {"this_property": ["Our DFT code, r²SCAN single point with Bader charges (22 atoms, 96 k-points): 22 s on 16 vCPUs (AMD EPYC)."]}}